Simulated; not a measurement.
{"formula": "Ta2Nb2Mn", "space_group": "I4/mmm", "property": "electric field gradients and quadrupole couplings", "method": {"name": "r²SCAN", "program": "dft", "known_error": "In our tests on 74 crystals, 83 quadrupole couplings of various elements lay typically 10% from the measured ones, and within 25% four times in five, though small ones can be far off."}, "notes": ["The gradients are for atoms at rest. Vzz is the tensor's principal value of largest size. A coupling is the size of eQVzz/h, for the isotope's tabulated quadrupole moment Q (Stone, IAEA, INDC(NDS)-0833, 2021).", "Spin–orbit coupling is left out, which can move the gradients at and beside Ta. In our tests it moved some heavy elements' by next to nothing, and Bi's in Bi₂Se₃ by over half."], "caution": "Some of these results are doubtful; see the notes after them.", "structure": {"cell": {"a": 3.167, "c": 16.381}, "sites": [["Ta", "4e", 0, 0, 0.409], ["Nb", "4e", 0, 0, 0.1992], ["Mn", "2a", 0, 0, 0]], "relaxed_in": "r²SCAN", "starting_structure": "a calculated one from the Alexandria database"}, "values": {"sites": {"Ta": {"Vzz_1e21_V_per_m2": 2.56, "asymmetry": 0.0, "isotope": "181Ta", "quadrupole_coupling_size_MHz": 196, "highest_NQR_line_MHz": 42.0}, "Nb": {"Vzz_1e21_V_per_m2": 2.35, "asymmetry": 0.0, "Vzz_axis": "along c", "isotope": "93Nb", "quadrupole_coupling_size_MHz": 18.2, "highest_NQR_line_MHz": 3.03}, "Mn": {"Vzz_1e21_V_per_m2": -3.45, "asymmetry": 0.0, "isotope": "55Mn", "quadrupole_coupling_size_MHz": 27.5, "highest_NQR_line_MHz": 8.26}}}, "ground_state": {"method": "r²SCAN", "program": "dft", "energy_above_hull_meV_per_atom": 55, "magnetic_order": "none"}, "notes_on_the_results": {"notes": ["By Löwdin's projections, Nb's d orbitals hold 4.46 electrons, and dxy + dx²−y² − (dxz + dyz)/2 − dz² is +0.03, with z along the axis of Vzz. These counts move charge from anions to cations, so they compare only between sites with like neighbours, and to about 0.03 electron. A positive imbalance makes Vzz more positive, but uneven p orbitals, which aren't counted, often outweigh it.", "At Ta and Mn, a coarser mesh of k-points may change the gradient by up to a quarter, or by 0.04 × 10²¹ V/m² where it is small."]}, "run_times": {"this_property": ["r²SCAN single point with electric field gradients (5 atoms, 5,400 k-points): 7 s on 16 vCPUs (AMD EPYC).", "r²SCAN single point with electric field gradients (5 atoms, 2,304 k-points): 13 s on 4 vCPUs (AMD EPYC).", "r²SCAN single point (5 atoms, 1,024 k-points): 13 s on 4 vCPUs (AMD EPYC).", "Together these used 3.6 vCPU-minutes."]}}